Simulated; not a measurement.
{"formula": "HfZrO4", "space_group": "P-4m2", "property": "lattice thermal conductivity", "of": {"temperature_K": 600}, "method": {"name": "the phonons' Boltzmann equation with three-phonon, four-phonon and isotope scattering, and wave-like tunnelling between branches, on forces from r²SCAN", "program": "The DFT code, phono3py 4.13 and FourPhonon 1.3, with our own scripts for the force constants", "known_error": "In our tests near 300 K, some in PBEsol, crystals that were too anharmonic for this method or had imaginary modes came out at 0.3 to 4 times the measured value."}, "notes": ["The conductivity is the ordered model's. Scattering by disorder is left out, so the disordered alloy's may be several times lower, above all where it mixes unlike masses.", "Wavevectors q are in the reciprocal axes of the conventional cell.", "The values leave out spin–orbit coupling.", "The remaining notes are on the crystal's structure and ground state.", "The gap in r²SCAN is typically 20 to 30% too narrow, by our tests."], "caution": "Some of these results are doubtful; see the notes after them.", "values": {"conductivity_W_per_m_K": null}, "structure": {"cell": {"a": 3.589, "c": 5.215}, "sites": [["Hf", "1a", 0, 0, 0], ["Zr", "1c", 0.5, 0.5, 0.5], ["O", "2g", 0, 0.5, 0.1951], ["O", "2g", 0, 0.5, 0.6979]], "relaxed_in": "r²SCAN", "starting_structure": "an ordered model of a disordered alloy, made by putting other elements into a structure from the Materials Project or the Crystallography Open Database and relaxing it with the learned potential PET-OMat"}, "ground_state": {"method": "r²SCAN", "program": "dft", "energy_above_hull_meV_per_atom": 38, "magnetic_order": "none"}, "notes_on_the_results": {"notes": ["The conductivity isn't settled, since at 600 K the calculated widths of its phonons are on average 14.9% of their frequencies, and we trust this perturbation theory only up to 8%. The fitted force constants give no imaginary phonon.", "The solution itself came to 2.30 W/(m K), as a mean over directions. That and the figures below may be far off, and count as no values. In our tests, crystals that were too anharmonic mostly came out at 0.4 to 0.9 times their measured conductivities, but CuI at 4 times. The force constants were fitted to the forces in 156 randomly displaced supercells, with Born charges found by perturbation theory with r²SCAN.", "By direction, the solution came to 2.44 W/(m K) in the plane of a and b, and 2.02 along c.", "The heat capacity is 3.42 MJ/(m³ K). In displacements as large as classical thermal motion's, the cubic forces are 17% of the harmonic ones. The strongest bonds set that figure, which says little of a loosely held atom. Over all the modes, most of which carry little heat, the phonons' widths are on average 14.9% of their frequencies. Four-phonon collisions make 20% of the scattering of those that carry the heat.", "Half of the heat is carried by phonons below 213 cm⁻¹, and nine tenths below 540, in a spectrum that reaches 735. Half is carried by free paths of over 0.61 nm, in modes that hold 14% of the heat capacity. Half is carried by phonons that are faster than 3.6 km/s, and half by those that live longer than 0.15 ps. These medians follow whichever modes still carry the heat, so more scattering can raise them.", "By frequency, in steps of 100 cm⁻¹ from zero, the shares of the heat are 29, 18, 12, 15, 11 and 11%, with 4% above 600. By branch, counted from the lowest at each wavevector, the first 6 carry 7, 17, 10, 4, 5 and 6%, and the other 12 together 51%.", "These are the 8 modes with the largest shares of the heat on this mesh of 2,025 wavevectors, each with its number of equivalent wavevectors, its frequency, speed and lifetime, and their joint share: branch 3 at q = (1/15, 0, 0), ×4, 42 cm⁻¹, 6.5 km/s, 3.8 ps, 2.3%; branch 2 at q = (1/15, 0, 1/9), ×8, 37 cm⁻¹, 4.0 km/s, 3.0 ps, 1.3%; branch 3 at q = (1/15, 1/15, 0), ×4, 64 cm⁻¹, 6.7 km/s, 2.2 ps, 1.3%; branch 2 at q = (1/15, 1/15, 1/9), ×8, 44 cm⁻¹, 4.6 km/s, 2.4 ps, 1.2%; branch 2 at q = (2/15, 1/15, 1/9), ×16, 51 cm⁻¹, 4.3 km/s, 1.4 ps, 1.0%; branch 2 at q = (1/15, 0, 0), ×4, 26 cm⁻¹, 3.5 km/s, 5.8 ps, 1.0%; branch 3 at q = (1/15, 0, 1/9), ×8, 49 cm⁻¹, 5.2 km/s, 1.4 ps, 1.0%; branch 3 at q = (0, 0, 1/9), ×2, 43 cm⁻¹, 6.1 km/s, 3.0 ps, 1.0%. The modes nearest Γ also stand for the longer waves that the mesh misses, so their shares, and those of the lowest frequencies, depend on the mesh. The four-phonon rates are sampled at random, so the lifetime and share of a mode that is scattered mostly that way can be far off.", "It would be 20% higher without four-phonon scattering, the same with one isotope of each element, and 2% lower by relaxation times, which treat every collision as resisting the flow. Tunnelling between modes gives 36% of it, or 0.83 W/(m K), which is left out of the shares of the heat above. Tunnelling isn't calculated again for any figure in grains, with one isotope or without four-phonon scattering. Our own correction for the longest sound waves, which phono3py's mesh samples poorly, gives 3% of the conductivity. In grains of 100 nm, whose walls scatter every phonon, it is 2.26 W/(m K), or 98% as much.", "At 600 K its phonons are strongly damped. Heat then also shifts their frequencies, which is left out, and can change the value by a third or more.", "A separate calculation of its harmonic spectrum, by frozen waves, found no imaginary mode at its own wavevectors."]}, "run_times": {"this_property": ["Drawing of randomly displaced supercells: 1 s on 4 vCPUs (AMD EPYC).", "r²SCAN single point, 160 runs: from 5 s (18 atoms, 12 k-points) to 19 s (30 atoms, 16 k-points) on 4 vCPUs (AMD EPYC), summing to 28 min.", "r²SCAN DFPT permittivity and Born charges with their ground state (6 atoms, 150 k-points, further k-points of its own for the field's response): 7 s on 4 vCPUs (AMD EPYC).", "phono3py and FourPhonon, phonon Boltzmann transport with three-phonon scattering and randomly sampled four-phonon processes, after a fit of force constants to given forces (6 atoms, 2,025 three-phonon q-points): 3.5 min on 16 vCPUs (Intel Xeon).", "Together these used 2.8 vCPU-hours."]}}